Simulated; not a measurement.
{"formula": "Zr6NiGa2", "space_group": "P-62m", "property": "relaxed structure and formation energy", "method": {"name": "r²SCAN", "program": "dft", "known_error": "On alloys and other crystals with few anions or none in our tests, it missed measured formation enthalpies by 0.05 eV per atom and volumes by 1.5% on average."}, "notes": ["A learned potential took the relaxation's first steps, and DFT finished it. No distortion of lower symmetry was looked for, except any that an order of spins or orbitals brings, so the crystal may be unstable against one.", "The hull is built from a list of measured and predicted phases of these elements, in the same method. Most of those were relaxed by a learned potential and then loosely by DFT, which in a few left the potential's cell as it was.", "In our tests the cohesive energies of 22 transition metals missed by 0.4 eV per atom on average, and a compound carries its elements' errors in proportion.", "The states at the Fermi level are averaged over about 0.1 eV.", "A label such as Zr1 counts that element's sites, in the structure's order.", "The formation energy is relative to ω-Zr (lower in r²SCAN than its usual form), ferromagnetic fcc Ni and α-Ga.", "Our list of phases has no other structure of this formula, so none was compared."], "caution": "Some of these results are doubtful; see the notes after them.", "structure": {"cell": {"a": 7.804, "c": 3.401}, "sites": [["Zr", "3f", 0.4053, 0, 0], ["Zr", "3g", 0.7474, 0, 0.5], ["Ni", "1a", 0, 0, 0], ["Ga", "2d", "1/3", "2/3", 0.5]], "relaxed_in": "r²SCAN", "before_relaxation": {"source": "a calculated one from the Materials Project", "space_group": "P-62m", "cell": {"a": 7.818, "c": 3.387}, "sites": [["Zr", "3f", 0.405, 0, 0], ["Zr", "3g", 0.7474, 0, 0.5], ["Ni", "1a", 0, 0, 0], ["Ga", "2d", "1/3", "2/3", 0.5]]}}, "values": {"formation_energy_eV_per_atom": -0.444, "energy_above_hull_meV_per_atom": 11, "cohesive_energy_eV_per_atom": 5.39, "band_gap_eV": 0.0, "states_at_fermi_level_per_eV_per_atom": 1.07, "unenhanced_sommerfeld_coefficient_mJ_per_K2_per_mol_of_atoms": 2.51, "density_g_per_cm3": 6.9, "volume_Å3_per_atom": 19.93, "magnetic_order": "ferromagnetic", "kind_of_order_is_decided_in_this_method": false, "net_moment_μB_per_formula_unit": 0.71, "dimensions_of_bonding": 3, "is_polar": false, "nearest_neighbours_Å": {"Zr–Ni": 2.6, "Zr–Ga": 2.92}, "neighbours": {"Zr1": "4 Ga at 2.92 Å, 1 Ni at 3.16 Å and 8 Zr (2 at 3.17, 4 at 3.25 and 2 at 3.40 Å)", "Zr2": "2 Ni at 2.60 Å (82° apart), 2 Ga at 2.97 Å and 10 Zr at 3.17 to 3.41 Å", "Ni": "9 Zr (6 at 2.60 and 3 at 3.16 Å)", "Ga": "9 Zr (6 at 2.92 and 3 at 2.97 Å)"}, "shortest_distances_of_other_pairs_Å": {"Ni–Ni": 3.4, "Ga–Ga": 3.4}, "lowest_mixture_of_other_formulas": [{"formula": "Zr2Ga", "space_group": "I4/mcm", "share_of_atoms": 0.667, "formation_energy_eV_per_atom": -0.53, "structure_is_from": "the Materials Project"}, {"formula": "Zr2Ni", "space_group": "I4/mcm", "share_of_atoms": 0.333, "formation_energy_eV_per_atom": -0.305, "structure_is_from": "the Materials Project"}], "energy_above_that_mixture_meV_per_atom": 11}, "notes_on_the_results": {"notes": ["The relaxed crystal is itself among the listed phases, one from the Materials Project, and the Materials Project or the COD lists a sample in its space group.", "The magnetic order is undecided, since the lowest states are too close to rank with confidence. DFT often gives a metal weak moments that the real one lacks, so this one's may not be real."]}, "run_times": {"relaxation_and_ground_state": ["r²SCAN single point, 9 runs (9 atoms): from 6 s (300 k-points, light settings) to 54 s (63 k-points, spin-polarised) on 4 vCPUs (AMD EPYC), summing to 4.7 min.", "r²SCAN single point, 3 runs (spin-polarised): from 25 s (9 atoms, 735 k-points) to 89 s (18 atoms, 216 k-points, light settings) on 16 vCPUs (AMD EPYC), summing to 3.1 min.", "r²SCAN relaxation (9 atoms, 275 k-points, 6 steps): 50 s on 4 vCPUs (AMD EPYC).", "r²SCAN single point with band energies (9 atoms, 735 k-points, bands at 140 k-points, spin-polarised): 35 s on 16 vCPUs (AMD EPYC).", "Together these used 81 vCPU-minutes."]}}